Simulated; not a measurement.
{"formula": "BiB3O6", "space_group": "C2", "property": "electronic permittivity and Born charges", "method": {"name": "HSE06 perturbation theory, with the ions held, on the structure from r²SCAN", "program": "dft", "known_error": "In our tests of HSE06 on 19 crystals without moments, the electronic permittivity was typically 2% from the measured one, and at worst 35% too low."}, "notes": ["The indices and the reflectance, at normal incidence, hold well below the gap and above the vibrations, and the polarisability is by Clausius and Mossotti's relation. A single permittivity is a mean over directions, and the single index and the reflectance follow from the mean electronic permittivity. The principal indices are listed lowest first, and the birefringence is their spread.", "Tensors have x along a and y in the plane of a and b, and a Born tensor is that of the atom at its site's listed position, with a row for each direction of the field. An element's sites are numbered in the structure's order.", "The structure's stability wasn't tested in HSE06.", "The values leave out spin–orbit coupling.", "The remaining notes are on the crystal's structure and ground state.", "A real form can lie above another if it is made at high pressure or temperature. DFT can also misrank two forms, as r²SCAN puts rutile above anatase, and hcp Co above bcc.", "With spin–orbit coupling a gap in r²SCAN is usually too narrow, so it needn't be nearer the real one than the gap without."], "structure": {"cell": {"a": 7.09, "b": 5.079, "c": 6.546, "beta": 105.24}, "sites": [["Bi", "2a", 0, 0, 0], ["B", "2b", 0, 0.7148, 0.5], ["B", "4c", 0.2485, 0.5587, 0.3051], ["O", "4c", 0.0928, 0.8897, 0.6829], ["O", "4c", 0.1478, 0.5491, 0.4519], ["O", "4c", 0.2084, 0.7034, 0.1227]], "relaxed_in": "r²SCAN", "starting_structure": "a measured one from the Crystallography Open Database"}, "values": {"electronic_permittivity": 3.2, "refractive_index": 1.79, "principal_refractive_indices": [1.728, 1.746, 1.89], "birefringence": 0.161, "reflectance_below_the_gap": 0.08, "electronic_polarisability_Å3_per_formula_unit": 11.5, "electronic_permittivity_tensor": [[3.4, 0, -0.24], [0, 2.99, 0], [-0.24, 0, 3.21]], "born_charges_e": [{"site": "Bi", "mean": 4.13, "tensor": [[4.98, 0, -0.74], [0, 3.64, 0], [-0.53, 0, 3.77]]}, {"site": "B1", "mean": 2.82, "tensor": [[2.75, 0, 0.01], [0, 2.57, 0], [-0.14, 0, 3.15]]}, {"site": "B2", "mean": 2.24, "tensor": [[2.32, -0.75, -0.33], [-0.62, 1.79, -0.57], [-0.77, -0.58, 2.6]]}, {"site": "O1", "mean": -2.01, "tensor": [[-2.01, -0.65, 0.2], [-0.71, -1.68, -0.57], [0.16, -0.84, -2.35]]}, {"site": "O2", "mean": -1.74, "tensor": [[-2.16, 0.51, 0.72], [0.52, -1.27, -0.12], [0.94, -0.17, -1.8]]}, {"site": "O3", "mean": -1.96, "tensor": [[-2.01, 1.12, -0.22], [0.81, -1.95, 0.77], [0.01, 0.88, -1.91]]}]}, "measured": ["The measured electronic permittivity is 2.9, along b, at 300 K, by infrared reflectivity, on a single crystal (Gössling et al., arXiv:cond-mat/0505556, 2005). In this crystal's measurements, a, b and c should be those of about 7.12, 4.99 and 6.51 Å. They haven't been renamed to suit the calculated cell, which may name its axes otherwise, as may the papers.", "Measured: electronic permittivity 2.9 (monoclinic, single crystal, along b, 300 K, polarized IR reflectivity).", "Measured: refractive index 1.784 (single crystal, at 1064 nm, middle principal value, 298 K).", "Measured: refractive index 1.7806 (at 589 nm, least principal value).", "Measured: refractive index 1.7854 (single crystal, middle principal value)."], "ground_state": {"method": "r²SCAN", "program": "dft", "energy_above_hull_meV_per_atom": 12, "magnetic_order": "none"}, "notes_on_the_results": {"notes": ["The remaining notes are on the crystal's structure and ground state.", "The crystal lies 12 meV per atom above another structure of this formula, one from the Materials Project in space group Pca2_1.", "Without spin–orbit coupling, a wide gap in r²SCAN of an oxide of Bi is typically within about 10% of the measured edge of absorption."]}, "run_times": {"this_property": ["HSE06 single point (10 atoms, 30 k-points): 7 s on 16 vCPUs (AMD EPYC).", "HSE06 DFPT permittivity and Born charges with their ground state (10 atoms, 30 k-points, further k-points of its own for the field's response): 21 s on 16 vCPUs (AMD EPYC).", "Together these used 7.5 vCPU-minutes."]}}